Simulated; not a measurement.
{"series": "Core levels after adsorption of BF3 on the metals, nitrides and oxides that meet in selective deposition", "what_changes": "the surface", "about": "These values are gathered from the members' own records, and the series may have further members that aren't given here. A pair of members is compared in the methods that have both. The methods disagree on it if two put it in opposite orders, each by more than any stated margin, and it's otherwise too close to tell if one is within that margin. Signs are counted likewise. A percentage is null where the mean size is within the margin. Agreement between methods doesn't show that they're right.", "quantities": [{"quantity": "B 1s binding energy from the Fermi level, in eV", "methods_and_checks": ["Plane-wave PAW DFT in VASP 6.6.1, as the difference of total energies with and without a core hole, corrected on a surface for the hole's periodic images. Each functional takes the same structure, which r²SCAN+rVV10 in our DFT code relaxed, mostly from a learned potential's proposal. Each element's binding energies are tied to one measured line, so the functionals' agreement on their size shows little, and it's their changes between members that test them. The runs have a frozen core, and on our test molecules r²SCAN's 2p shifts of Al, Si, P and S were on average 6 to 7% larger than all-electron PySCF's, by up to 0.6 eV, and some metals' were off by as large a share or more. A small shift whose initial- and final-state parts nearly cancel can be off by a larger one. A member with unlike atoms of an element gives the sort that its note names. Unless the quantity names an element, that atom can be of another element from one member to the next, as the one that binds comes first. Outside metals each face has its own zero, its vacuum level, so a change of binding energy between faces includes that of their potentials, and spectra wouldn't show it as it stands. Members can differ in their site and coverage, and their own records have the known errors."], "members": [{"member": "Ru(0001), with a quarter layer of O in hcp hollows (2×2)", "note": "1s of B in BF3, bonded to 3 F, and to O of the surface; its sort is unchecked against measurements", "r²SCAN": 193.22, "RPBE": 193.34, "PBEsol": 193.13}, {"member": "bare Mo(110)", "note": "1s of B in BF3, bonded to 3 F, and to 3 Mo of the surface; its sort is unchecked against measurements", "r²SCAN": 192.68, "RPBE": 192.9, "PBEsol": 192.81}, {"member": "Mo(110), with half a layer of O in threefold hollows (2×1)", "note": "1s of B in BF3, bonded to 3 F, and to O of the surface; its sort is unchecked against measurements", "r²SCAN": 193.68, "RPBE": 193.77, "PBEsol": 193.58}, {"member": "bare W(110)", "note": "1s of B in BF3, bonded to 3 F, and to 3 W of the surface; its sort is unchecked against measurements", "r²SCAN": 192.78, "RPBE": 193.01, "PBEsol": 192.92}, {"member": "bare TiN(100)", "note": "1s of B in BF3, bonded to 3 F, and to N of the surface; its sort is unchecked against measurements", "r²SCAN": 194.37, "RPBE": 194.38, "PBEsol": 194.19}, {"member": "TiN(111), with a full layer of O in the places of the next N, and H on one O in three", "note": "1s of B in BF3, bonded to 3 F, and to O of the surface; its sort is unchecked against measurements", "r²SCAN": 194.17, "RPBE": 194.18, "PBEsol": 194.02}], "agreement": {"margin": 0.1, "all methods": {"on_each_member's_sign": {"agree": 6, "disagree": 0}, "on_each_pair's_order": {"agree": 14, "disagree": 0, "too_close_to_tell": 1}}, "RPBE against r²SCAN": {"on_each_member's_sign": {"agree": 6, "disagree": 0}, "on_each_pair's_order": {"agree": 14, "disagree": 0, "too_close_to_tell": 1}, "mean_difference": 0.113, "mean_absolute_difference_as_percent_of_the_mean_size": 0.1, "mean_absolute_difference_in_changes_between_members_as_percent_of_their_mean_size": 13.5}, "PBEsol against r²SCAN": {"on_each_member's_sign": {"agree": 6, "disagree": 0}, "on_each_pair's_order": {"agree": 14, "disagree": 0, "too_close_to_tell": 1}, "mean_difference": -0.0417, "mean_absolute_difference_as_percent_of_the_mean_size": 0.1, "mean_absolute_difference_in_changes_between_members_as_percent_of_their_mean_size": 18.7}}}, {"quantity": "shift from free BF3's B bonded to 3 F, in eV", "methods_and_checks": ["Plane-wave PAW DFT in VASP 6.6.1, as the difference of total energies with and without a core hole, corrected on a surface for the hole's periodic images. Each functional takes the same structure, which r²SCAN+rVV10 in our DFT code relaxed, mostly from a learned potential's proposal. Each element's binding energies are tied to one measured line, so the functionals' agreement on their size shows little, and it's their changes between members that test them. The runs have a frozen core, and on our test molecules r²SCAN's 2p shifts of Al, Si, P and S were on average 6 to 7% larger than all-electron PySCF's, by up to 0.6 eV, and some metals' were off by as large a share or more. A small shift whose initial- and final-state parts nearly cancel can be off by a larger one. A member with unlike atoms of an element gives the sort that its note names. Unless the quantity names an element, that atom can be of another element from one member to the next, as the one that binds comes first. Outside metals each face has its own zero, its vacuum level, so a change of binding energy between faces includes that of their potentials, and spectra wouldn't show it as it stands. Members can differ in their site and coverage, and their own records have the known errors."], "members": [{"member": "Ru(0001), with a quarter layer of O in hcp hollows (2×2)", "note": "1s of B in BF3, bonded to 3 F, and to O of the surface; counted from free BF3's B bonded to 3 F; its sort is unchecked against measurements", "r²SCAN": -4.48, "RPBE": -4.41, "PBEsol": -4.31}, {"member": "bare Mo(110)", "note": "1s of B in BF3, bonded to 3 F, and to 3 Mo of the surface; counted from free BF3's B bonded to 3 F; its sort is unchecked against measurements", "r²SCAN": -5.6, "RPBE": -5.43, "PBEsol": -5.2}, {"member": "Mo(110), with half a layer of O in threefold hollows (2×1)", "note": "1s of B in BF3, bonded to 3 F, and to O of the surface; counted from free BF3's B bonded to 3 F; its sort is unchecked against measurements", "r²SCAN": -4.14, "RPBE": -4.1, "PBEsol": -4.01}, {"member": "bare W(110)", "note": "1s of B in BF3, bonded to 3 F, and to 3 W of the surface; counted from free BF3's B bonded to 3 F; its sort is unchecked against measurements", "r²SCAN": -5.21, "RPBE": -5.08, "PBEsol": -4.91}, {"member": "bare TiN(100)", "note": "1s of B in BF3, bonded to 3 F, and to N of the surface; counted from free BF3's B bonded to 3 F; its sort is unchecked against measurements", "r²SCAN": -5.83, "RPBE": -5.77, "PBEsol": -5.65}, {"member": "TiN(111), with a full layer of O in the places of the next N, and H on one O in three", "note": "1s of B in BF3, bonded to 3 F, and to O of the surface; counted from free BF3's B bonded to 3 F; its sort is unchecked against measurements", "r²SCAN": -5.26, "RPBE": -5.25, "PBEsol": -5.17}, {"member": "β-Si₃N₄(0001) with 6.0 NH₂ and 6.0 NH per nm²", "note": "1s of B in BF3, bonded to 3 F, and to N of the surface; counted from free BF3's B bonded to 3 F; its sort is unchecked against measurements", "r²SCAN": -5.26, "HSE06": -5.34, "PBEsol": -5.19}, {"member": "hydroxylated α-Al₂O₃(0001), with 15.3 bridging OH per nm²", "note": "1s of B in BF3, bonded to 3 F, and to O of the surface; counted from free BF3's B bonded to 3 F; its sort is unchecked against measurements", "r²SCAN": -4.13, "HSE06": -4.21, "PBEsol": -4.07}, {"member": "hydroxylated monoclinic HfO₂(-111), with 2.3 terminal OH and 2.3 bridging OH per nm²", "note": "1s of B in BF3, bonded to 3 F, and to O of the surface; counted from free BF3's B bonded to 3 F; its sort is unchecked against measurements", "r²SCAN": -3.38, "HSE06": -3.42, "PBEsol": -3.35}, {"member": "amorphous SiO₂ with 4.1 OH per nm²", "note": "1s of B in BF3, bonded to 3 F, and to O of the surface; counted from free BF3's B bonded to 3 F; its sort is unchecked against measurements", "r²SCAN": -2.21, "HSE06": -2.24, "PBEsol": -2.19}, {"member": "α-cristobalite SiO₂(101) with 4.9 single silanols per nm²", "note": "1s of B in BF3, bonded to 3 F, and to O of the surface; counted from free BF3's B bonded to 3 F; its sort is unchecked against measurements", "r²SCAN": -2.21, "HSE06": -2.23, "PBEsol": -2.22}, {"member": "α-cristobalite SiO₂(101) with 2.4 OSiMe₃ and 2.4 OH per nm²", "note": "1s of B in BF3, bonded to 3 F, and to O of the surface; counted from free BF3's B bonded to 3 F; its sort is unchecked against measurements", "r²SCAN": -2.9, "HSE06": -2.93, "PBEsol": -2.93}], "agreement": {"margin": 0.1, "all methods": {"on_each_member's_sign": {"agree": 12, "disagree": 0}, "on_each_pair's_order": {"agree": 59, "disagree": 0, "too_close_to_tell": 7}}, "PBEsol against r²SCAN": {"on_each_member's_sign": {"agree": 12, "disagree": 0}, "on_each_pair's_order": {"agree": 59, "disagree": 0, "too_close_to_tell": 7}, "mean_difference": 0.117, "mean_absolute_difference_as_percent_of_the_mean_size": 2.9, "mean_absolute_difference_in_changes_between_members_as_percent_of_their_mean_size": 9.6}, "RPBE against r²SCAN": {"on_each_member's_sign": {"agree": 6, "disagree": 0}, "on_each_pair's_order": {"agree": 14, "disagree": 0, "too_close_to_tell": 1}, "mean_difference": 0.08, "mean_absolute_difference_as_percent_of_the_mean_size": 1.6, "mean_absolute_difference_in_changes_between_members_as_percent_of_their_mean_size": 9.1}, "HSE06 against r²SCAN": {"on_each_member's_sign": {"agree": 6, "disagree": 0}, "on_each_pair's_order": {"agree": 14, "disagree": 0, "too_close_to_tell": 1}, "mean_difference": -0.0467, "mean_absolute_difference_as_percent_of_the_mean_size": 1.4, "mean_absolute_difference_in_changes_between_members_as_percent_of_their_mean_size": 2.1}}}, {"quantity": "F 1s binding energy from the Fermi level, in eV", "methods_and_checks": ["Plane-wave PAW DFT in VASP 6.6.1, as the difference of total energies with and without a core hole, corrected on a surface for the hole's periodic images. Each functional takes the same structure, which r²SCAN+rVV10 in our DFT code relaxed, mostly from a learned potential's proposal. Each element's binding energies are tied to one measured line, so the functionals' agreement on their size shows little, and it's their changes between members that test them. The runs have a frozen core, and on our test molecules r²SCAN's 2p shifts of Al, Si, P and S were on average 6 to 7% larger than all-electron PySCF's, by up to 0.6 eV, and some metals' were off by as large a share or more. A small shift whose initial- and final-state parts nearly cancel can be off by a larger one. A member with unlike atoms of an element gives the sort that its note names. Unless the quantity names an element, that atom can be of another element from one member to the next, as the one that binds comes first. Outside metals each face has its own zero, its vacuum level, so a change of binding energy between faces includes that of their potentials, and spectra wouldn't show it as it stands. Members can differ in their site and coverage, and their own records have the known errors."], "members": [{"member": "Ru(0001), with a quarter layer of O in hcp hollows (2×2)", "note": "1s of F in BF3, bonded to B, and to Ru of the surface; its sort is unchecked against measurements", "r²SCAN": 684.9, "RPBE": 684.83, "PBEsol": 684.88}, {"member": "bare Mo(110)", "note": "1s of F in BF3, bonded to B, and to Mo of the surface; its sort is unchecked against measurements", "r²SCAN": 686.13, "RPBE": 686.04, "PBEsol": 686.1}, {"member": "Mo(110), with half a layer of O in threefold hollows (2×1)", "note": "1s of F in BF3, bonded to B, and to Mo of the surface; its sort is unchecked against measurements", "r²SCAN": 685.47, "RPBE": 685.39, "PBEsol": 685.45}, {"member": "bare W(110)", "note": "1s of F in BF3, bonded to B, and to W of the surface; its sort is unchecked against measurements", "r²SCAN": 686.11, "RPBE": 686.05, "PBEsol": 686.12}, {"member": "bare TiN(100)", "note": "1s of F in BF3, bonded to B, and to Ti of the surface; its sort is unchecked against measurements", "r²SCAN": 687.01, "RPBE": 686.81, "PBEsol": 686.85}, {"member": "TiN(111), with a full layer of O in the places of the next N, and H on one O in three", "note": "1s of F in BF3, bonded to B; its sort is unchecked against measurements", "r²SCAN": 686.23, "RPBE": 686.09, "PBEsol": 686.16}], "agreement": {"margin": 0.1, "all methods": {"on_each_member's_sign": {"agree": 6, "disagree": 0}, "on_each_pair's_order": {"agree": 12, "disagree": 0, "too_close_to_tell": 3}}, "RPBE against r²SCAN": {"on_each_member's_sign": {"agree": 6, "disagree": 0}, "on_each_pair's_order": {"agree": 12, "disagree": 0, "too_close_to_tell": 3}, "mean_difference": -0.107, "mean_absolute_difference_as_percent_of_the_mean_size": 0.0, "mean_absolute_difference_in_changes_between_members_as_percent_of_their_mean_size": 7.2}, "PBEsol against r²SCAN": {"on_each_member's_sign": {"agree": 6, "disagree": 0}, "on_each_pair's_order": {"agree": 12, "disagree": 0, "too_close_to_tell": 3}, "mean_difference": -0.0483, "mean_absolute_difference_as_percent_of_the_mean_size": 0.0, "mean_absolute_difference_in_changes_between_members_as_percent_of_their_mean_size": 7.9}}}, {"quantity": "shift from free BF3's F bonded to B, in eV", "methods_and_checks": ["Plane-wave PAW DFT in VASP 6.6.1, as the difference of total energies with and without a core hole, corrected on a surface for the hole's periodic images. Each functional takes the same structure, which r²SCAN+rVV10 in our DFT code relaxed, mostly from a learned potential's proposal. Each element's binding energies are tied to one measured line, so the functionals' agreement on their size shows little, and it's their changes between members that test them. The runs have a frozen core, and on our test molecules r²SCAN's 2p shifts of Al, Si, P and S were on average 6 to 7% larger than all-electron PySCF's, by up to 0.6 eV, and some metals' were off by as large a share or more. A small shift whose initial- and final-state parts nearly cancel can be off by a larger one. A member with unlike atoms of an element gives the sort that its note names. Unless the quantity names an element, that atom can be of another element from one member to the next, as the one that binds comes first. Outside metals each face has its own zero, its vacuum level, so a change of binding energy between faces includes that of their potentials, and spectra wouldn't show it as it stands. Members can differ in their site and coverage, and their own records have the known errors."], "members": [{"member": "Ru(0001), with a quarter layer of O in hcp hollows (2×2)", "note": "1s of F in BF3, bonded to B, and to Ru of the surface; counted from free BF3's F bonded to B; its sort is unchecked against measurements", "r²SCAN": -4.7, "RPBE": -4.77, "PBEsol": -4.6}, {"member": "bare Mo(110)", "note": "1s of F in BF3, bonded to B, and to Mo of the surface; counted from free BF3's F bonded to B; its sort is unchecked against measurements", "r²SCAN": -4.05, "RPBE": -4.14, "PBEsol": -3.94}, {"member": "Mo(110), with half a layer of O in threefold hollows (2×1)", "note": "1s of F in BF3, bonded to B, and to Mo of the surface; counted from free BF3's F bonded to B; its sort is unchecked against measurements", "r²SCAN": -4.24, "RPBE": -4.33, "PBEsol": -4.18}, {"member": "bare W(110)", "note": "1s of F in BF3, bonded to B, and to W of the surface; counted from free BF3's F bonded to B; its sort is unchecked against measurements", "r²SCAN": -3.78, "RPBE": -3.89, "PBEsol": -3.74}, {"member": "bare TiN(100)", "note": "1s of F in BF3, bonded to B, and to Ti of the surface; counted from free BF3's F bonded to B; its sort is unchecked against measurements", "r²SCAN": -5.08, "RPBE": -5.18, "PBEsol": -5.03}, {"member": "TiN(111), with a full layer of O in the places of the next N, and H on one O in three", "note": "1s of F in BF3, bonded to B; counted from free BF3's F bonded to B; its sort is unchecked against measurements", "r²SCAN": -5.1, "RPBE": -5.18, "PBEsol": -5.07}, {"member": "β-Si₃N₄(0001) with 6.0 NH₂ and 6.0 NH per nm²", "note": "1s of F in BF3, bonded to B; counted from free BF3's F bonded to B; its sort is unchecked against measurements", "r²SCAN": -5.04, "HSE06": -5.12, "PBEsol": -5.05}, {"member": "hydroxylated α-Al₂O₃(0001), with 15.3 bridging OH per nm²", "note": "1s of F in BF3, bonded to B; counted from free BF3's F bonded to B; its sort is unchecked against measurements", "r²SCAN": -4.22, "HSE06": -4.31, "PBEsol": -4.2}, {"member": "hydroxylated monoclinic HfO₂(-111), with 2.3 terminal OH and 2.3 bridging OH per nm²", "note": "1s of F in BF3, bonded to B, and to Hf of the surface; counted from free BF3's F bonded to B; its sort is unchecked against measurements", "r²SCAN": -3.2, "HSE06": -3.25, "PBEsol": -3.23}, {"member": "amorphous SiO₂ with 4.1 OH per nm²", "note": "1s of F in BF3, bonded to B; the mean of 2 at -2.55 and 1 at -2.40 in r²SCAN; counted from free BF3's F bonded to B; its sort is unchecked against measurements", "r²SCAN": -2.5, "HSE06": -2.54, "PBEsol": -2.53}, {"member": "α-cristobalite SiO₂(101) with 4.9 single silanols per nm²", "note": "1s of F in BF3, bonded to B; the mean of 1 at -2.61 and 2 at -2.48 in r²SCAN; counted from free BF3's F bonded to B; its sort is unchecked against measurements", "r²SCAN": -2.52, "HSE06": -2.56, "PBEsol": -2.55}, {"member": "α-cristobalite SiO₂(101) with 2.4 OSiMe₃ and 2.4 OH per nm²", "note": "1s of F in BF3, bonded to B; counted from free BF3's F bonded to B; its sort is unchecked against measurements", "r²SCAN": -3.21, "HSE06": -3.26, "PBEsol": -3.25}], "agreement": {"margin": 0.1, "all methods": {"on_each_member's_sign": {"agree": 12, "disagree": 0}, "on_each_pair's_order": {"agree": 60, "disagree": 0, "too_close_to_tell": 6}}, "PBEsol against r²SCAN": {"on_each_member's_sign": {"agree": 12, "disagree": 0}, "on_each_pair's_order": {"agree": 60, "disagree": 0, "too_close_to_tell": 6}, "mean_difference": 0.0225, "mean_absolute_difference_as_percent_of_the_mean_size": 1.2, "mean_absolute_difference_in_changes_between_members_as_percent_of_their_mean_size": 5.5}, "RPBE against r²SCAN": {"on_each_member's_sign": {"agree": 6, "disagree": 0}, "on_each_pair's_order": {"agree": 14, "disagree": 0, "too_close_to_tell": 1}, "mean_difference": -0.09, "mean_absolute_difference_as_percent_of_the_mean_size": 2.0, "mean_absolute_difference_in_changes_between_members_as_percent_of_their_mean_size": 2.6}, "HSE06 against r²SCAN": {"on_each_member's_sign": {"agree": 6, "disagree": 0}, "on_each_pair's_order": {"agree": 13, "disagree": 0, "too_close_to_tell": 2}, "mean_difference": -0.0583, "mean_absolute_difference_as_percent_of_the_mean_size": 1.7, "mean_absolute_difference_in_changes_between_members_as_percent_of_their_mean_size": 2.1}}}, {"quantity": "shift from the substrate's own line, of a surface atom that the species has changed, in eV", "methods_and_checks": ["Plane-wave PAW DFT in VASP 6.6.1, as the difference of total energies with and without a core hole, corrected on a surface for the hole's periodic images. Each functional takes the same structure, which r²SCAN+rVV10 in our DFT code relaxed, mostly from a learned potential's proposal. Each element's binding energies are tied to one measured line, so the functionals' agreement on their size shows little, and it's their changes between members that test them. The runs have a frozen core, and on our test molecules r²SCAN's 2p shifts of Al, Si, P and S were on average 6 to 7% larger than all-electron PySCF's, by up to 0.6 eV, and some metals' were off by as large a share or more. A small shift whose initial- and final-state parts nearly cancel can be off by a larger one. A member with unlike atoms of an element gives the sort that its note names. Unless the quantity names an element, that atom can be of another element from one member to the next, as the one that binds comes first. Outside metals each face has its own zero, its vacuum level, so a change of binding energy between faces includes that of their potentials, and spectra wouldn't show it as it stands. Members can differ in their site and coverage, and their own records have the known errors."], "members": [{"member": "Ru(0001), with a quarter layer of O in hcp hollows (2×2)", "note": "3d5/2 of surface Ru bonded to 9 Ru, and to F of the species; its sort is unchecked against measurements", "r²SCAN": -0.33, "RPBE": -0.32, "PBEsol": -0.28}, {"member": "bare Mo(110)", "note": "3d5/2 of surface Mo bonded to 10 Mo, and to F and B of the species; its sort is unchecked against measurements", "r²SCAN": -0.02, "RPBE": -0.04, "PBEsol": -0.04}, {"member": "Mo(110), with half a layer of O in threefold hollows (2×1)", "note": "3d5/2 of surface Mo bonded to O and 10 Mo, and to F of the species; its sort is unchecked against measurements", "r²SCAN": 0.21, "RPBE": 0.17, "PBEsol": 0.18}, {"member": "bare W(110)", "note": "4f7/2 of surface W bonded to 10 W, and to F and B of the species; its sort is unchecked against measurements", "r²SCAN": 0.0, "RPBE": 0.0, "PBEsol": 0.01}, {"member": "bare TiN(100)", "note": "2p3/2 of surface Ti bonded to 5 N, and to F of the species; its sort is unchecked against measurements", "r²SCAN": 0.14, "RPBE": 0.11, "PBEsol": 0.11}, {"member": "β-Si₃N₄(0001) with 6.0 NH₂ and 6.0 NH per nm²", "note": "1s of surface N bonded to 2 H and Si, and to B of the species; its sort is unchecked against measurements", "r²SCAN": 3.16, "HSE06": 3.21, "PBEsol": 2.96}, {"member": "hydroxylated α-Al₂O₃(0001), with 15.3 bridging OH per nm²", "note": "1s of surface O bonded to H and 2 Al, and to B of the species; its sort is unchecked against measurements", "r²SCAN": 2.99, "HSE06": 3.03, "PBEsol": 2.83}, {"member": "hydroxylated monoclinic HfO₂(-111), with 2.3 terminal OH and 2.3 bridging OH per nm²", "note": "4f7/2 of surface Hf bonded to 6 O, and to F of the species; its sort is unchecked against measurements", "r²SCAN": 0.41, "HSE06": 0.46, "PBEsol": 0.38}, {"member": "amorphous SiO₂ with 4.1 OH per nm²", "note": "1s of surface O bonded to H and Si, and to B of the species; its sort is unchecked against measurements", "r²SCAN": 1.61, "HSE06": 1.67, "PBEsol": 1.6}, {"member": "α-cristobalite SiO₂(101) with 4.9 single silanols per nm²", "note": "1s of surface O bonded to H and Si, and to B of the species; its sort is unchecked against measurements", "r²SCAN": 2.25, "HSE06": 2.29, "PBEsol": 2.18}, {"member": "α-cristobalite SiO₂(101) with 2.4 OSiMe₃ and 2.4 OH per nm²", "note": "1s of surface O bonded to H and Si, and to B of the species; its sort is unchecked against measurements", "r²SCAN": 2.36, "HSE06": 2.4, "PBEsol": 2.29}], "agreement": {"margin": 0.1, "all methods": {"on_each_member's_sign": {"agree": 9, "disagree": 0, "too_close_to_tell": 2}, "on_each_pair's_order": {"agree": 52, "disagree": 0, "too_close_to_tell": 3}}, "PBEsol against r²SCAN": {"on_each_member's_sign": {"agree": 9, "disagree": 0, "too_close_to_tell": 2}, "on_each_pair's_order": {"agree": 52, "disagree": 0, "too_close_to_tell": 3}, "mean_difference": -0.0509, "mean_absolute_difference_as_percent_of_the_mean_size": 5.0, "mean_absolute_difference_in_changes_between_members_as_percent_of_their_mean_size": 5.2}, "HSE06 against r²SCAN": {"on_each_member's_sign": {"agree": 6, "disagree": 0}, "on_each_pair's_order": {"agree": 15, "disagree": 0}, "mean_difference": 0.0467, "mean_absolute_difference_as_percent_of_the_mean_size": 2.2, "mean_absolute_difference_in_changes_between_members_as_percent_of_their_mean_size": 0.8}, "RPBE against r²SCAN": {"on_each_member's_sign": {"agree": 3, "disagree": 0, "too_close_to_tell": 2}, "on_each_pair's_order": {"agree": 8, "disagree": 0, "too_close_to_tell": 2}, "mean_difference": -0.016, "mean_absolute_difference_as_percent_of_the_mean_size": 14.3, "mean_absolute_difference_in_changes_between_members_as_percent_of_their_mean_size": 10.5}}}, {"quantity": "B 1s binding energy from the clean face's vacuum level, in eV", "methods_and_checks": ["Plane-wave PAW DFT in VASP 6.6.1, as the difference of total energies with and without a core hole, corrected on a surface for the hole's periodic images. Each functional takes the same structure, which r²SCAN+rVV10 in our DFT code relaxed, mostly from a learned potential's proposal. Each element's binding energies are tied to one measured line, so the functionals' agreement on their size shows little, and it's their changes between members that test them. The runs have a frozen core, and on our test molecules r²SCAN's 2p shifts of Al, Si, P and S were on average 6 to 7% larger than all-electron PySCF's, by up to 0.6 eV, and some metals' were off by as large a share or more. A small shift whose initial- and final-state parts nearly cancel can be off by a larger one. A member with unlike atoms of an element gives the sort that its note names. Unless the quantity names an element, that atom can be of another element from one member to the next, as the one that binds comes first. Outside metals each face has its own zero, its vacuum level, so a change of binding energy between faces includes that of their potentials, and spectra wouldn't show it as it stands. Members can differ in their site and coverage, and their own records have the known errors."], "members": [{"member": "β-Si₃N₄(0001) with 6.0 NH₂ and 6.0 NH per nm²", "note": "1s of B in BF3, bonded to 3 F, and to N of the surface; its sort is unchecked against measurements", "r²SCAN": 197.65, "HSE06": 197.52, "PBEsol": 197.55}, {"member": "hydroxylated α-Al₂O₃(0001), with 15.3 bridging OH per nm²", "note": "1s of B in BF3, bonded to 3 F, and to O of the surface; its sort is unchecked against measurements", "r²SCAN": 198.78, "HSE06": 198.64, "PBEsol": 198.68}, {"member": "hydroxylated monoclinic HfO₂(-111), with 2.3 terminal OH and 2.3 bridging OH per nm²", "note": "1s of B in BF3, bonded to 3 F, and to O of the surface; its sort is unchecked against measurements", "r²SCAN": 199.53, "HSE06": 199.44, "PBEsol": 199.4}, {"member": "amorphous SiO₂ with 4.1 OH per nm²", "note": "1s of B in BF3, bonded to 3 F, and to O of the surface; its sort is unchecked against measurements", "r²SCAN": 200.7, "HSE06": 200.62, "PBEsol": 200.56}, {"member": "α-cristobalite SiO₂(101) with 4.9 single silanols per nm²", "note": "1s of B in BF3, bonded to 3 F, and to O of the surface; its sort is unchecked against measurements", "r²SCAN": 200.7, "HSE06": 200.63, "PBEsol": 200.53}, {"member": "α-cristobalite SiO₂(101) with 2.4 OSiMe₃ and 2.4 OH per nm²", "note": "1s of B in BF3, bonded to 3 F, and to O of the surface; its sort is unchecked against measurements", "r²SCAN": 200.01, "HSE06": 199.93, "PBEsol": 199.82}], "agreement": {"margin": 0.1, "all methods": {"on_each_member's_sign": {"agree": 6, "disagree": 0}, "on_each_pair's_order": {"agree": 14, "disagree": 0, "too_close_to_tell": 1}}, "HSE06 against r²SCAN": {"on_each_member's_sign": {"agree": 6, "disagree": 0}, "on_each_pair's_order": {"agree": 14, "disagree": 0, "too_close_to_tell": 1}, "mean_difference": -0.0983, "mean_absolute_difference_as_percent_of_the_mean_size": 0.0, "mean_absolute_difference_in_changes_between_members_as_percent_of_their_mean_size": 2.4}, "PBEsol against r²SCAN": {"on_each_member's_sign": {"agree": 6, "disagree": 0}, "on_each_pair's_order": {"agree": 14, "disagree": 0, "too_close_to_tell": 1}, "mean_difference": -0.138, "mean_absolute_difference_as_percent_of_the_mean_size": 0.1, "mean_absolute_difference_in_changes_between_members_as_percent_of_their_mean_size": 3.1}}}, {"quantity": "F 1s binding energy from the clean face's vacuum level, in eV", "methods_and_checks": ["Plane-wave PAW DFT in VASP 6.6.1, as the difference of total energies with and without a core hole, corrected on a surface for the hole's periodic images. Each functional takes the same structure, which r²SCAN+rVV10 in our DFT code relaxed, mostly from a learned potential's proposal. Each element's binding energies are tied to one measured line, so the functionals' agreement on their size shows little, and it's their changes between members that test them. The runs have a frozen core, and on our test molecules r²SCAN's 2p shifts of Al, Si, P and S were on average 6 to 7% larger than all-electron PySCF's, by up to 0.6 eV, and some metals' were off by as large a share or more. A small shift whose initial- and final-state parts nearly cancel can be off by a larger one. A member with unlike atoms of an element gives the sort that its note names. Unless the quantity names an element, that atom can be of another element from one member to the next, as the one that binds comes first. Outside metals each face has its own zero, its vacuum level, so a change of binding energy between faces includes that of their potentials, and spectra wouldn't show it as it stands. Members can differ in their site and coverage, and their own records have the known errors."], "members": [{"member": "β-Si₃N₄(0001) with 6.0 NH₂ and 6.0 NH per nm²", "note": "1s of F in BF3, bonded to B; its sort is unchecked against measurements", "r²SCAN": 689.77, "HSE06": 689.69, "PBEsol": 689.74}, {"member": "hydroxylated α-Al₂O₃(0001), with 15.3 bridging OH per nm²", "note": "1s of F in BF3, bonded to B; its sort is unchecked against measurements", "r²SCAN": 690.58, "HSE06": 690.5, "PBEsol": 690.58}, {"member": "hydroxylated monoclinic HfO₂(-111), with 2.3 terminal OH and 2.3 bridging OH per nm²", "note": "1s of F in BF3, bonded to B, and to Hf of the surface; its sort is unchecked against measurements", "r²SCAN": 691.61, "HSE06": 691.57, "PBEsol": 691.55}, {"member": "amorphous SiO₂ with 4.1 OH per nm²", "note": "1s of F in BF3, bonded to B; the mean of 2 at 692.26 and 1 at 692.41 in r²SCAN; its sort is unchecked against measurements", "r²SCAN": 692.31, "HSE06": 692.27, "PBEsol": 692.26}, {"member": "α-cristobalite SiO₂(101) with 4.9 single silanols per nm²", "note": "1s of F in BF3, bonded to B; the mean of 1 at 692.20 and 2 at 692.33 in r²SCAN; its sort is unchecked against measurements", "r²SCAN": 692.29, "HSE06": 692.26, "PBEsol": 692.23}, {"member": "α-cristobalite SiO₂(101) with 2.4 OSiMe₃ and 2.4 OH per nm²", "note": "1s of F in BF3, bonded to B; its sort is unchecked against measurements", "r²SCAN": 691.59, "HSE06": 691.55, "PBEsol": 691.53}], "agreement": {"margin": 0.1, "all methods": {"on_each_member's_sign": {"agree": 6, "disagree": 0}, "on_each_pair's_order": {"agree": 13, "disagree": 0, "too_close_to_tell": 2}}, "HSE06 against r²SCAN": {"on_each_member's_sign": {"agree": 6, "disagree": 0}, "on_each_pair's_order": {"agree": 13, "disagree": 0, "too_close_to_tell": 2}, "mean_difference": -0.0517, "mean_absolute_difference_as_percent_of_the_mean_size": 0.0, "mean_absolute_difference_in_changes_between_members_as_percent_of_their_mean_size": 2.1}, "PBEsol against r²SCAN": {"on_each_member's_sign": {"agree": 6, "disagree": 0}, "on_each_pair's_order": {"agree": 13, "disagree": 0, "too_close_to_tell": 2}, "mean_difference": -0.0433, "mean_absolute_difference_as_percent_of_the_mean_size": 0.0, "mean_absolute_difference_in_changes_between_members_as_percent_of_their_mean_size": 2.2}}}]}